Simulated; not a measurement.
{"formula": "Sc2O2Te", "space_group": "I4/mmm", "property": "refractive index and optical absorption", "method": {"name": "r²SCAN by independent particles, moved to HSE06's gap, without excitons, local fields, phonons or spin–orbit coupling", "program": "dft", "known_error": "In our tests on 54 crystals with direct gaps over 1.2 eV, it missed the refractive index measured below the gap by 3% on average, while Abbe numbers were about a quarter too high, and absorption near the edge was often only half the measured."}, "notes": ["If p, d or f levels of Te form a band edge, spin–orbit coupling mixes them, which can brighten a weak or forbidden transition, though not one that parity forbids.", "Coordinates of k are in the reciprocal axes of the conventional cell."], "caution": "The crystal's structure or ground state is in some doubt; see the notes after the results.", "values": {"refractive_index_at_long_wavelengths": 2.84, "electronic_permittivity": 8.07, "refractive_index_at_589_nm": 3.25, "refractive_index_at_589_nm_by_polarisation": {"across c": 3.43, "along c": 2.88}, "birefringence_at_long_wavelengths": 0.343, "birefringence_at_589_nm": 0.548, "abbe_number": null, "onset_of_direct_absorption_at_1_per_μm_eV": 2.52, "onset_above_band_gap_eV": 1.97, "onset_of_direct_absorption_at_10_per_μm_eV": 2.65, "direct_absorption_at_589_nm_per_μm": 0, "efficiency_of_an_ideal_solar_cell_0.5_μm_thick_by_direct_absorption_percent": 1.3}, "structure": {"cell": {"a": 3.712, "c": 11.776}, "sites": [["Sc", "4e", 0, 0, 0.3325], ["O", "4d", 0, 0.5, 0.25], ["Te", "2a", 0, 0, 0]], "relaxed_in": "r²SCAN", "starting_structure": "a calculated one from the Alexandria database"}, "ground_state": {"method": "r²SCAN", "program": "dft", "energy_above_hull_meV_per_atom": 47, "magnetic_order": "none"}, "notes_on_the_results": {"notes": ["Every transition is moved up by 0.48 eV, which makes the least direct gap 2.49 eV, as in HSE06. The band gap in HSE06 is 0.55 eV, and without phonons nothing is absorbed between the two.", "The transition across r²SCAN's least direct gap, at a point near k = (0.42, 0, 0), is weak: its Kane energy 2|p|²/m is 0.09 eV, as a mean over polarisations (0.13 across c and 0.00 along c). The first transition at that point whose mean Kane energy is 1 eV or more lies 0.22 eV higher.", "The polarisations' onsets lie close together: their spread, from where one reaches 1 per μm to where all do, is 0.06 eV.", "Up to 9 eV, the mean ε₂, smoothed by 0.1 eV, has 5 peaks, of which the lowest in energy and the most prominent are 9.4 at 2.9 eV, 10 at 4.3 eV, 12 at 5.0 eV and 7.1 at 5.9 eV.", "The mean index rises by 0.7662 from 656 to 486 nm, for an Abbe number of 2.9, which doesn't count, since the crystal absorbs at or near those wavelengths.", "Sunlight (AM1.5G) offers 64.9 mA/cm² above the band gap of 0.55 eV, of which a film 500 nm thick on a mirror, with no reflection at its front, absorbs 6.1 by direct transitions. With only the radiative loss of a perfect absorber with that gap, a film's efficiency would be 1.3%. With so indirect a gap a real film also absorbs with a phonon's help, as silicon does, and could be far more efficient.", "The onsets share the error of HSE06's gap. In our tests on 27 semiconductors to which it gave under 1 eV, HSE06 missed the measured gap by 0.2 eV on average.", "The remaining notes are on the crystal's structure and ground state.", "Learned potentials relaxed some other structures of this formula and put them higher, and DFT didn't calculate them, so one may still be lower.", "In r²SCAN, a gap as narrow as this crystal's is often half the real one, or less."]}, "run_times": {"this_property": ["HSE06 single point with band energies (5 atoms, 243 k-points, bands at 4 k-points): 11 s on 16 vCPUs (AMD EPYC).", "r²SCAN single point with independent-particle optics (5 atoms, 400 k-points, 200-point k-mesh for the optics, 53 bands, k·p interpolation between the k-points): 30 s on 4 vCPUs (AMD EPYC).", "r²SCAN single point with independent-particle optics (5 atoms, 400 k-points, 1 k-point for the optics, 19 empty bands): 7 s on 4 vCPUs (AMD EPYC).", "Together these used 5.4 vCPU-minutes."]}}